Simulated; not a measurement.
{"title": "Selective deposition: SiH₂I₂ [diiodosilane] on a layer of the inhibitor SiMe₃(NMe₂) [(dimethylamino)trimethylsilane] on amorphous SiO₂ with 4.1 OH per nm²", "layer": {"each_molecule_binds_by": "SiMe₃(NMe₂) + H* → SiC₃H₉* + C₂H₇N", "molecules_in_the_full_cell": 4, "molecules_per_nm2": 2.8, "note": "The layer is taken as given here, whether or not it would form and last at a process's temperature."}, "notation": "A star marks what is bound to the surface, and an inhibitor's group is written as its formula in square brackets.", "series": [{"series": "Selective deposition: SiH₂I₂ [diiodosilane] on a layer of SiMe₃(NMe₂) [(dimethylamino)trimethylsilane] on each surface", "what_changes": "the surface"}, {"series": "Selective deposition: each precursor on a layer of SiMe₃(NMe₂) [(dimethylamino)trimethylsilane] on amorphous SiO₂ with 4.1 OH per nm²", "what_changes": "the precursor"}, {"series": "Selective deposition: SiH₂I₂ [diiodosilane] on a layer of each inhibitor on amorphous SiO₂ with 4.1 OH per nm²", "what_changes": "the inhibitor"}], "method": {"slab": "The slab was cut from a glass that the learned potential PET-MAD-S 1.6 quenched from the melt, and that r²SCAN+rVV10 relaxed to zero stress. Its lower part is held, and the cut bonds there are capped with H or OH. That potential chose which silanols to condense, and annealed the top, and r²SCAN+rVV10 then chose among several forms. Learned potentials proposed the layer's packing. For this record DFT relaxed all but the 34 held atoms of the slab's 149 (Si₃₃C₁₂H₄₄O₆₀), in a periodic cell of 12.05 by 12.04 Å at 91° (1.45 nm²) that is 37.5 Å high. Those atoms and that height are the full layer's.", "dft": "Plane-wave PAW DFT, with a cutoff of 540 eV (around which the plane waves fade out), the Γ point alone, Gaussian smearing of 0.01 eV and a dipole correction. Each gas is one molecule in a box, at the same cutoff. Structures were converged on r²SCAN+rVV10's own forces, to 0.05 eV/Å, or at worst 0.1, unless a doubt says otherwise, by our optimiser, in which a learned potential only chooses the next point. Each energy is then a single point with a search for lower electronic states, magnetic ones included. The values in HSE06-D3(BJ), optB88-vdW, rev-vdW-DF2 and ωB97M-V are such single points on r²SCAN+rVV10's structures, and not those methods' own minima or saddles.", "search": "The structures were proposed by the potential PET-MAD (PET-MAD-S 1.6, learned from r²SCAN without spin), with D3(BJ) added. For binding, the whole precursor was dropped on the layer from up to 32 starts, and the lowest were briefly annealed with the layer. A reaction's own start counts as bound too, unless the potential's way in to it has a hump that would hinder it. A lower start behind such a hump is noted, or listed as a reaction if it binds by over 1.8 eV. Each search's energies count from the lowest, in DFT, of a few forms of the layer alone, among them any lower one that it had itself made. These reactions were searched, unless a note says otherwise: the sort that is fastest on the clean face and up to two others, at the roomiest places that the layer leaves, and the likeliest of a few sorts of attack on the inhibitor. For each, the precursor was lowered into the layer from up to 32 starts, held with its bonds half made, and annealed. The lowest structures were climbed to saddles, or scanned along those bonds. Where the top was low, the precursor was also drawn back out by stages, to look for a higher point on its way in. DFT then converged the best path's top and its products, but didn't follow the path between them. A saddle has a negative curvature in DFT along the reacting bonds, and may have soft unstable motions besides. Where none was reached, the top is a structure that springs held, without the springs' energy, which can lie above or below the true saddle. Where the way in has a top too, the values are for the one whose free energy at 500 K is estimated to be higher, and each rate takes whichever is higher by its own method and temperature. A second learned potential also annealed some of the best structures, and its structure is used where DFT found that clearly lower. A lower pose or path, or another reaction altogether, may exist.", "warnings": "The optimiser's points go through the program's interface for dynamics, which can warn of a trajectory's energy whenever the search jumps to an unrelated structure. A real change of electronic state at a given structure shows against its single point, and is then listed as a doubt.", "states": "All of these are r²SCAN+rVV10's, unless a key names another method. An atom's number is its place in the cell, and a bonded neighbour is any atom within about 1.3 times the sum of the covalent radii, which at a saddle can be a mere contact. Energies count from the surface before the step, with any arriving gas far away. A slab's gap and edges are those of the whole thin slab at its k-points, surface states and underside included, so they aren't the material's own. The dipole is the whole cell's, and is positive where its positive end is on top. The room above a site is the mean distance to the inhibitors' nearest heavy atom from points 1.5, 3 and 4.5 Å above it, each counted up to 6 Å. Positions are those of the precursor and the atoms that hold it, with the vacuum along +z.", "rates": "Rates are by transition-state theory, from each named method's energies on r²SCAN+rVV10's structures, with a value for each temperature. The spread is the range of the methods' logarithms. rev-vdW-DF2 and optB88-vdW are close kin, so their agreement shows little. Gases are ideal, with their translation, rigid rotation, symmetry number and spin. Vibrations from the clean face are r²SCAN+rVV10's harmonic ones for the same sort of state without the inhibitor, so they leave out any entropy that crowding takes. Estimated vibrations come from a rule of ours, which turns a gas's rigid motions into soft vibrations and is fitted to calculated ones, so their prefactors are only typical ones. On 919 calculated states, most of them outside that fit, it misses the free energy's thermal part by 12% on average (about 13-fold in a rate at 280 °C), and by far more with bulky ligands, so it's shifted to match a like calculated state where there is one. Every site is taken to cover 0.2 nm², to match the calculated one, to ignore its neighbours and to trap each molecule that strikes it while it's empty. Desorption follows from that by detailed balance. “At once” marks a constant over kT/h, about 10¹³ s⁻¹, where this theory fails and no spread is given. A reaction's rate is how fast an unreacted site is converted for good, if that were its only reaction. A product can fall back until its by-product leaves, or until a further step uses it up, which is assumed to take a second. Only the time that a site spends unreacted is counted, so a rate can exceed that step's. The rate includes the wait for a molecule, so it can't exceed the collisions, and methods that all reach that limit may still differ on the barrier. Tunnelling, other conformers and a weakly bound molecule's free gliding are left out, so the spread isn't the whole error. These are single steps on an ideal face, and not rates of growth."}, "known_errors": ["This method's transition states missed our check against measurements: r²SCAN+rVV10 put 18 of 19, mostly of small molecules on silicon and metals, lower against the gas than experiments do, and was off by 0.38 eV on average (76% of their mean size, or 3.7 decades in a rate at 250 °C), and rev-vdW-DF2 by 0.30 eV (59%). A second check judged r²SCAN+rVV10's mean errors by pass marks that we fixed beforehand. Its measurements are mostly of small molecules, and its desorptions mostly of weakly bound ones, near 200 K. The 55 free-energy barriers to desorption from metals were 22% off, mostly too high, which passes, but is no better than guessing one value for all (rev-vdW-DF2 was 30% off, mostly too low, and misses). Without Au and Ag r²SCAN+rVV10's error is 32%, which would miss. The 31 on bare oxides and graphite were 18% off, which passes (rev-vdW-DF2 was 29% off, and misses). The 20 prefactors of desorption were 1.5 decades off, mostly too high, which only just passes, but is no better than guessing one value for all. The 16 free-energy barriers to a first reaction on metals were 26% off, mostly too low, which misses (rev-vdW-DF2 was 26% off, mostly too low, and misses). The 14 free-energy barriers to a layer's decomposition on metals were 51% off, mostly too high, which misses, and is no better than guessing one value for all (rev-vdW-DF2 was 50% off, and misses). The worst was four times too high, in a perfect layer that left its fragments no free site, and 3 more layers gave no value. The 10 chances that a precursor reacts at a collision were 4.2 decades off, too high in 8, which misses, and is no better than guessing one value for all (rev-vdW-DF2 was 4.0 decades off, too high in 8, and misses). About half of those references are our estimates from the dose that saturates a face, whereas the calculation is for its best site. The 12 chances that H₂ or CH₄ reacts at a collision with a metal were 1.6 decades off, too high in 12, which passes (rev-vdW-DF2 was 1.0 decades off, too high in 10, and passes). The 43 full layers' densities were 27% off, which misses. On metals the outcome was right for 42 of 43 molecules that react on heating, and 18 of 27 that leave whole, which misses. Another 5 of its slowest cases hadn't ended. No rate was checked for a precursor of Mo, Ru or Hf, on a native oxide, or for any precursor on a layer.", "The layer is one packing in a small periodic cell, on an ideal slab, and a missing molecule repeats in every cell. A real layer has a range of gaps, and boundaries and dirt, and can spread aside to make room. A co-reactant can also change it, as by hydrolysing a silane's remaining ligands. So these numbers don't say whether a real film grows. No barrier in a layer has been checked against a measurement.", "Forty cases on layers were searched again, from another seed and with twice the effort. In r²SCAN+rVV10, 76 bound states moved by 0.06 eV on average (5% of the binding), and three were lower by 0.2 to 0.9 eV. 126 reactions' tops moved by 0.15 eV (13% of their mean distance from the gas's level): 12 were lower by 0.2 to 1.3 eV, and 14 higher by 0.2 to 1.0. So the fastest rate at 250 °C moved over a hundredfold on 17 of 75 faces. Both searches share their potentials and their rules for sites, and can miss the same path.", "Outside the rates, energies are electronic ones, extrapolated to no smearing, with no zero-point, thermal or entropy terms and no spin–orbit coupling. They hold for this slab and coverage, and the slab's size wasn't varied for this case.", "These are calculated steps on ideal slabs, and no forecast of whether or where a film grows, even where the methods agree. A rule that we built on such steps called 22 of 50 published cases of selective deposition rightly (44%), where always saying “no selectivity” gets 25.", "The SiO₂ slab isn't in its lowest form. The values here count from the slab as it was prepared, unless they say otherwise."], "doubts": ["This is one patch of 1.5 nm² of one glass, whose sites differ from each other and from other patches'. It has strained small rings, and hollows about 5 Å deep."], "on_the_full_layer": {"the_layer_alone": {"room_above_the_roomiest_site_Å": 3.2, "gap_eV": {"r²SCAN+rVV10": 5.7, "HSE06-D3(BJ)": 6.59}, "band_edges_from_the_vacuum_eV": {"r²SCAN+rVV10": {"highest_filled": -6.93, "lowest_empty": -1.22}, "HSE06-D3(BJ)": {"highest_filled": -7.57, "lowest_empty": -0.97}}, "dipole_e_Å": 0.06}, "binding": {"value": {"quantity": "adsorption energy of the whole precursor, which is negative where it binds", "eV": {"r²SCAN+rVV10": -0.42, "HSE06-D3(BJ)": -0.61, "optB88-vdW": -0.58, "rev-vdW-DF2": -0.39, "ωB97M-V": -0.5}, "agreement": "The slab's 5 methods with dispersion agree on the sign, and span 0.22 eV, or 52% of r²SCAN+rVV10's value."}, "held_by": "no bond or hydrogen bond, going by distances", "shortest_distances_Å": {"its Si to an inhibitor's H": 3.02}, "height_of_its_Si_above_the_undisturbed_layer's_highest_heavy_atom_Å": 0.7, "bader_charge_of_the_bound_molecule_e": 0.03}, "reactions": [{"sort": "exchange of its I with the face's O–H", "equation": "O–H* + SiH₂I₂ → O–SiH₂I* + HI", "outcome": "DFT converged a saddle, which in the learned potential leads from the whole precursor to the products. On the way in between the inhibitors, the potential found no hump that lay above both its own top of the reaction and a level 1.1 eV under the gas.", "values": [{"quantity": "energy of the saddle, from the layer and the gas apart", "eV": {"r²SCAN+rVV10": 1.14, "HSE06-D3(BJ)": 0.96, "optB88-vdW": 1.02, "rev-vdW-DF2": 1.27, "ωB97M-V": 0.95}, "agreement": "The slab's 5 methods with dispersion agree on the sign, and span 0.32 eV, or 28% of r²SCAN+rVV10's value."}, {"quantity": "barrier, from the bound precursor to the saddle", "eV": {"r²SCAN+rVV10": 1.56, "HSE06-D3(BJ)": 1.57, "optB88-vdW": 1.59, "rev-vdW-DF2": 1.66, "ωB97M-V": 1.46}, "agreement": "The slab's 5 methods with dispersion span 0.20 eV, or 13% of r²SCAN+rVV10's value."}, {"quantity": "that top less the same reaction's on the clean face, each from its own reactants apart, in its own cell and at its own best site, which needn't be the same one", "eV": {"r²SCAN+rVV10": 0.97, "HSE06-D3(BJ)": 0.87, "optB88-vdW": 0.88, "rev-vdW-DF2": 1.02, "ωB97M-V": 0.72}, "agreement": "The slab's 5 methods with dispersion agree on the sign, and span 0.30 eV, or 31% of r²SCAN+rVV10's value."}, {"quantity": "reaction energy with all the products on the surface, from the layer and the gas apart", "eV": {"r²SCAN+rVV10": -0.34, "HSE06-D3(BJ)": -0.5, "optB88-vdW": -0.51, "rev-vdW-DF2": -0.23, "ωB97M-V": -0.55}, "agreement": "The slab's 5 methods with dispersion agree on the sign, and span 0.32 eV, or 94% of r²SCAN+rVV10's value."}, {"quantity": "reaction energy with its last product in the gas, from the layer and the gas apart", "eV": {"r²SCAN+rVV10": -0.09, "HSE06-D3(BJ)": -0.18, "optB88-vdW": -0.19, "rev-vdW-DF2": 0.0, "ωB97M-V": -0.29}, "agreement": "The slab's 5 methods with dispersion span 0.29 eV, about a value near zero."}], "states": [{"state": "the reaction's top", "energy_eV": 1.14, "lengths_Å": {"H93–I154": 2.33, "Si150–O92": 1.88, "O92–H93": 1.0, "Si150–I154": 2.84}, "height_of_its_Si_above_the_undisturbed_layer's_highest_heavy_atom_Å": -2.7, "bonded_neighbours_Å": {"O92": "H93 1.00, Si72 1.69, Si150 1.88", "H93": "O92 1.00", "Si150": "H151 1.47, H152 1.48, O92 1.88, I153 2.51, I154 2.84", "I154": "Si150 2.84"}, "bader_charges_e": {"O92": -1.54, "H93": 0.61, "Si150": 2.51, "I154": -0.49}, "gap_eV": {"r²SCAN+rVV10": 3.22, "HSE06-D3(BJ)": 3.91}, "dipole_e_Å": -0.26}, {"state": "the products on the surface", "energy_eV": -0.34, "lengths_Å": {"H93–I154": 1.62, "Si150–O92": 1.64, "O92–H93": 5.8, "Si150–I154": 6.4}, "height_of_its_Si_above_the_undisturbed_layer's_highest_heavy_atom_Å": -3.3, "bonded_neighbours_Å": {"O92": "Si150 1.64, Si72 1.64", "H93": "I154 1.62", "Si150": "H151 1.46, H152 1.47, O92 1.64, I153 2.47", "I154": "H93 1.62"}, "bader_charges_e": {"O92": -1.69, "H93": -0.03, "Si150": 2.84, "I154": 0.02}, "gap_eV": {"r²SCAN+rVV10": 5.18, "HSE06-D3(BJ)": 5.85}, "dipole_e_Å": -0.06}, {"state": "the surface without what leaves", "energy_eV": -0.09, "lengths_Å": {"Si150–O92": 1.64}, "height_of_its_Si_above_the_undisturbed_layer's_highest_heavy_atom_Å": -3.3, "bonded_neighbours_Å": {"O92": "Si72 1.63, Si150 1.64", "Si150": "H151 1.46, H152 1.47, O92 1.64, I153 2.46"}, "bader_charges_e": {"O92": -1.69, "Si150": 2.84}, "gap_eV": {"r²SCAN+rVV10": 5.2, "HSE06-D3(BJ)": 5.91}, "dipole_e_Å": 0.06}], "positions_Å": {"the reaction's top": "Si72 8.64 5.64 14.46; O92 7.38 5.73 15.59; H93 7.69 5.52 16.52; Si150 6.01 6.99 15.86; H151 6.62 8.30 15.58; H152 5.43 6.49 14.60; I153 3.77 7.20 16.96; I154 7.32 6.86 18.38"}}, {"sort": "exchange of its H with the face's O–H", "equation": "O–H* + SiH₂I₂ → O–SiHI₂* + H₂", "outcome": "DFT converged a saddle, which in the learned potential leads from the whole precursor to the products. On the way in between the inhibitors, the potential found no hump that lay above both its own top of the reaction and a level 1.1 eV under the gas.", "doubts": ["Its by-product was started where a simple model of dispersion holds it well, so it may bind more strongly elsewhere on the surface."], "values": [{"quantity": "energy of the saddle, from the layer and the gas apart", "eV": {"r²SCAN+rVV10": 1.81, "HSE06-D3(BJ)": 1.71, "optB88-vdW": 1.77, "rev-vdW-DF2": 1.96, "ωB97M-V": 1.78}, "agreement": "The slab's 5 methods with dispersion agree on the sign, and span 0.25 eV, or 14% of r²SCAN+rVV10's value."}, {"quantity": "barrier, from the bound precursor to the saddle", "eV": {"r²SCAN+rVV10": 2.23, "HSE06-D3(BJ)": 2.32, "optB88-vdW": 2.34, "rev-vdW-DF2": 2.35, "ωB97M-V": 2.29}, "agreement": "The slab's 5 methods with dispersion span 0.12 eV, or 5% of r²SCAN+rVV10's value."}, {"quantity": "that top less the same reaction's on the clean face, each from its own reactants apart, in its own cell and at its own best site, which needn't be the same one", "eV": {"r²SCAN+rVV10": 1.19, "HSE06-D3(BJ)": 1.2, "optB88-vdW": 1.23, "rev-vdW-DF2": 1.26, "ωB97M-V": 0.95}, "agreement": "The slab's 5 methods with dispersion agree on the sign, and span 0.31 eV, or 26% of r²SCAN+rVV10's value."}, {"quantity": "reaction energy with all the products on the surface, from the layer and the gas apart", "eV": {"r²SCAN+rVV10": -0.47, "HSE06-D3(BJ)": -0.59, "optB88-vdW": -0.62, "rev-vdW-DF2": -0.31, "ωB97M-V": -0.71}, "agreement": "The slab's 5 methods with dispersion agree on the sign, and span 0.40 eV, or 85% of r²SCAN+rVV10's value."}, {"quantity": "reaction energy with its last product in the gas, from the layer and the gas apart", "eV": {"r²SCAN+rVV10": -0.43, "HSE06-D3(BJ)": -0.51, "optB88-vdW": -0.53, "rev-vdW-DF2": -0.24, "ωB97M-V": -0.65}, "agreement": "The slab's 5 methods with dispersion agree on the sign, and span 0.41 eV, or 95% of r²SCAN+rVV10's value."}], "states": [{"state": "the reaction's top", "energy_eV": 1.81, "lengths_Å": {"H93–H151": 1.07, "Si150–O92": 1.79, "O92–H93": 1.2, "Si150–H151": 1.61}, "height_of_its_Si_above_the_undisturbed_layer's_highest_heavy_atom_Å": -1.8, "bonded_neighbours_Å": {"O92": "H93 1.20, Si72 1.65, Si150 1.79", "H93": "O92 1.20, Si150 1.82", "Si150": "H152 1.47, H151 1.61, H93 1.82, O92 1.79, I153 2.49, I154 2.50", "H151": "Si150 1.61"}, "bader_charges_e": {"O92": -1.56, "H93": 0.5, "Si150": 2.62, "H151": -0.58}, "gap_eV": {"r²SCAN+rVV10": 4.21, "HSE06-D3(BJ)": 4.93}, "dipole_e_Å": -0.25}, {"state": "the products on the surface", "energy_eV": -0.47, "lengths_Å": {"H93–H151": 0.74, "Si150–O92": 1.62, "O92–H93": 6.95, "Si150–H151": 4.89}, "height_of_its_Si_above_the_undisturbed_layer's_highest_heavy_atom_Å": -2.2, "bonded_neighbours_Å": {"O92": "Si150 1.62, Si72 1.62", "H93": "H151 0.74", "Si150": "H152 1.47, O92 1.62, I154 2.43, I153 2.45", "H151": "H93 0.74"}, "bader_charges_e": {"O92": -1.68, "H93": -0.01, "Si150": 2.68, "H151": 0.01}, "gap_eV": {"r²SCAN+rVV10": 4.7, "HSE06-D3(BJ)": 5.43}, "dipole_e_Å": -0.07}, {"state": "the surface without what leaves", "energy_eV": -0.43, "lengths_Å": {"Si150–O92": 1.62}, "height_of_its_Si_above_the_undisturbed_layer's_highest_heavy_atom_Å": -2.2, "bonded_neighbours_Å": {"O92": "Si150 1.62, Si72 1.62", "Si150": "H152 1.47, O92 1.62, I154 2.43, I153 2.46"}, "bader_charges_e": {"O92": -1.68, "Si150": 2.68}, "gap_eV": {"r²SCAN+rVV10": 4.7, "HSE06-D3(BJ)": 5.42}, "dipole_e_Å": -0.08}]}, {"sort": "an attack across the Si–O bond that anchors the inhibitor", "equation": "O–[C₃H₉Si]* + SiH₂I₂ → O–SiH₂I* + [C₃H₉Si]I", "outcome": "DFT converged a saddle, which in the learned potential leads from the whole precursor to the products. On the way in between the inhibitors, the potential found no hump that lay above both its own top of the reaction and a level 1.1 eV under the gas.", "values": [{"quantity": "energy of the saddle, from the layer and the gas apart", "eV": {"r²SCAN+rVV10": 1.92, "HSE06-D3(BJ)": 1.76, "optB88-vdW": 1.66, "rev-vdW-DF2": 1.87, "ωB97M-V": 1.77}, "agreement": "The slab's 5 methods with dispersion agree on the sign, and span 0.26 eV, or 14% of r²SCAN+rVV10's value."}, {"quantity": "barrier, from the bound precursor to the saddle", "eV": {"r²SCAN+rVV10": 2.33, "HSE06-D3(BJ)": 2.37, "optB88-vdW": 2.23, "rev-vdW-DF2": 2.26, "ωB97M-V": 2.27}, "agreement": "The slab's 5 methods with dispersion span 0.14 eV, or 6% of r²SCAN+rVV10's value."}, {"quantity": "reaction energy with all the products on the surface, from the layer and the gas apart", "eV": {"r²SCAN+rVV10": -0.07, "HSE06-D3(BJ)": -0.2, "optB88-vdW": -0.15, "rev-vdW-DF2": 0.13, "ωB97M-V": -0.31}, "agreement": "The slab's 5 methods with dispersion disagree on the sign, and span 0.44 eV, about a value near zero."}, {"quantity": "reaction energy with its last product in the gas, from the layer and the gas apart", "eV": {"r²SCAN+rVV10": 0.16, "HSE06-D3(BJ)": 0.15, "optB88-vdW": 0.29, "rev-vdW-DF2": 0.2, "ωB97M-V": 0.15}, "agreement": "The slab's 5 methods with dispersion agree on the sign, and span 0.14 eV, or 87% of r²SCAN+rVV10's value."}], "states": [{"state": "the reaction's top", "energy_eV": 1.92, "lengths_Å": {"Si111–I153": 2.93, "Si150–O96": 1.82, "Si111–O96": 2.37, "Si150–I153": 2.56}, "height_of_its_Si_above_the_undisturbed_layer's_highest_heavy_atom_Å": -0.9, "bonded_neighbours_Å": {"O96": "Si74 1.63, Si150 1.82", "Si111": "C120 1.85, C112 1.86, C116 1.88, I153 2.93", "Si150": "H152 1.47, H151 1.47, O96 1.82, I153 2.56, I154 2.69", "I153": "Si150 2.56, Si111 2.93"}, "bader_charges_e": {"O96": -1.66, "Si111": 2.75, "Si150": 2.62, "I153": -0.49}, "gap_eV": {"r²SCAN+rVV10": 2.77, "HSE06-D3(BJ)": 3.43}, "dipole_e_Å": -0.65}, {"state": "the products on the surface", "energy_eV": -0.07, "lengths_Å": {"Si111–I153": 2.5, "Si150–O96": 1.64, "Si111–O96": 3.78, "Si150–I153": 3.89}, "height_of_its_Si_above_the_undisturbed_layer's_highest_heavy_atom_Å": -1.3, "bonded_neighbours_Å": {"O96": "Si74 1.62, Si150 1.64", "Si111": "C116 1.85, C112 1.86, C120 1.86, I153 2.50", "Si150": "H151 1.46, H152 1.47, O96 1.64, I154 2.46", "I153": "Si111 2.50"}, "bader_charges_e": {"O96": -1.69, "Si111": 2.79, "Si150": 2.84, "I153": -0.62}, "gap_eV": {"r²SCAN+rVV10": 4.46, "HSE06-D3(BJ)": 5.15}, "dipole_e_Å": -0.37}, {"state": "the surface without what leaves", "energy_eV": 0.16, "lengths_Å": {"Si150–O96": 1.61}, "height_of_its_Si_above_the_undisturbed_layer's_highest_heavy_atom_Å": -1.0, "bonded_neighbours_Å": {"O96": "Si74 1.60, Si150 1.61", "Si150": "H151 1.47, H152 1.48, O96 1.61, I154 2.45"}, "bader_charges_e": {"O96": -1.69, "Si150": 2.87}, "gap_eV": {"r²SCAN+rVV10": 5.2, "HSE06-D3(BJ)": 5.89}, "dipole_e_Å": -0.16}]}], "rates": {"celsius": [250, 400, 550], "gas_pressure_Pa": 10, "log10_collisions_with_a_site_per_second": [4.1, 4.1, 4.0], "the_whole_molecule": {"vibrations": "estimated", "entropy_of_adsorption_J_per_mol_K_at_400_C_and_1_bar": -172, "desorption": {"log10_rate_constant_per_second": {"r²SCAN+rVV10": ["at once", "at once", "at once"], "rev-vdW-DF2": ["at once", "at once", "at once"], "optB88-vdW": [12.7, "at once", "at once"], "HSE06-D3(BJ)": [12.4, "at once", "at once"], "ωB97M-V": ["at once", "at once", "at once"]}}, "log10_share_of_sites_taken_if_it_did_not_react": {"r²SCAN+rVV10": [-10.1, -10.7, -11.1], "rev-vdW-DF2": [-10.4, -11.0, -11.3], "optB88-vdW": [-8.5, -9.6, -10.2], "HSE06-D3(BJ)": [-8.3, -9.3, -10.0], "ωB97M-V": [-9.2, -10.1, -10.6], "spread": [2.1, 1.7, 1.3]}}, "reactions": [{"equation": "O–H* + SiH₂I₂ → O–SiH₂I* + HI", "vibrations": "from the clean face and estimated", "over_its_transition_state_from_the_bound_molecule": {"log10_prefactor_per_second_at_400_C": 12.0, "arrhenius_activation_energy_eV_at_400_C": {"r²SCAN+rVV10": 1.51, "rev-vdW-DF2": 1.61, "optB88-vdW": 1.54, "HSE06-D3(BJ)": 1.52, "ωB97M-V": 1.41}, "log10_rate_constant_per_second": {"r²SCAN+rVV10": [-2.5, 0.7, 2.8], "rev-vdW-DF2": [-3.5, 0.0, 2.2], "optB88-vdW": [-2.8, 0.5, 2.6], "HSE06-D3(BJ)": [-2.6, 0.7, 2.7], "ωB97M-V": [-1.5, 1.5, 3.4], "spread": [2.0, 1.5, 1.2]}}, "log10_reverse_rate_constant_per_second": {"r²SCAN+rVV10": [-3.1, 0.2, 2.2], "rev-vdW-DF2": [-3.4, -0.1, 2.0], "optB88-vdW": [-3.7, -0.3, 1.9], "HSE06-D3(BJ)": [-3.0, 0.3, 2.3], "ωB97M-V": [-3.5, -0.1, 2.0], "spread": [0.7, 0.6, 0.4]}, "desorption_of_its_by_product": {"log10_rate_constant_per_second": {"r²SCAN+rVV10": ["at once", "at once", "at once"], "rev-vdW-DF2": ["at once", "at once", "at once"], "optB88-vdW": [12.8, "at once", "at once"], "HSE06-D3(BJ)": [12.8, "at once", "at once"], "ωB97M-V": ["at once", "at once", "at once"]}}, "log10_chance_that_a_colliding_molecule_reacts_before_it_leaves": {"r²SCAN+rVV10": [-16.7, -14.1, -12.4], "rev-vdW-DF2": [-18.0, -15.1, -13.2], "optB88-vdW": [-15.5, -13.2, -11.6], "HSE06-D3(BJ)": [-15.0, -12.8, -11.3], "ωB97M-V": [-14.9, -12.7, -11.2], "spread": [3.1, 2.4, 2.0]}, "log10_rate_per_site_per_second_if_it_were_the_only_reaction": {"r²SCAN+rVV10": [-12.6, -10.0, -8.3], "rev-vdW-DF2": [-13.8, -11.0, -9.2], "optB88-vdW": [-11.4, -9.1, -7.6], "HSE06-D3(BJ)": [-10.9, -8.7, -7.3], "ωB97M-V": [-10.8, -8.6, -7.2], "spread": [3.0, 2.4, 2.0]}}, {"equation": "O–H* + SiH₂I₂ → O–SiHI₂* + H₂", "vibrations": "from the clean face and estimated", "over_its_transition_state_from_the_bound_molecule": {"log10_prefactor_per_second_at_400_C": 12.0, "log10_rate_constant_per_second": {"r²SCAN+rVV10": [-8.4, -3.9, -1.0], "rev-vdW-DF2": [-9.6, -4.8, -1.7], "optB88-vdW": [-9.5, -4.7, -1.7], "HSE06-D3(BJ)": [-9.3, -4.6, -1.5], "ωB97M-V": [-9.0, -4.3, -1.3], "spread": [1.2, 0.9, 0.7]}}, "log10_rate_per_site_per_second_if_it_were_the_only_reaction": {"r²SCAN+rVV10": [-18.5, -14.6, -12.1], "rev-vdW-DF2": [-20.0, -15.7, -13.0], "optB88-vdW": [-18.1, -14.3, -11.9], "HSE06-D3(BJ)": [-17.6, -13.9, -11.5], "ωB97M-V": [-18.3, -14.4, -12.0], "spread": [2.4, 1.8, 1.5]}}, {"equation": "O–[C₃H₉Si]* + SiH₂I₂ → O–SiH₂I* + [C₃H₉Si]I, where the inhibitor's group is in square brackets", "vibrations": "estimated", "over_its_transition_state_from_the_bound_molecule": {"log10_prefactor_per_second_at_400_C": 12.0, "log10_rate_constant_per_second": {"r²SCAN+rVV10": [-10.0, -5.1, -2.0], "rev-vdW-DF2": [-9.3, -4.5, -1.5], "optB88-vdW": [-9.0, -4.3, -1.3], "HSE06-D3(BJ)": [-10.3, -5.3, -2.2], "ωB97M-V": [-9.4, -4.6, -1.6], "spread": [1.3, 1.0, 0.9]}}, "log10_rate_per_site_per_second_if_it_were_the_only_reaction": {"r²SCAN+rVV10": [-20.1, -15.8, -13.1], "rev-vdW-DF2": [-19.6, -15.5, -12.8], "optB88-vdW": [-17.6, -13.9, -11.5], "HSE06-D3(BJ)": [-18.6, -14.7, -12.2], "ωB97M-V": [-18.6, -14.7, -12.2], "spread": [2.5, 1.9, 1.6]}}]}}, "on_the_layer_with_one_molecule_missing": {"the_layer_alone": {"room_above_the_roomiest_site_Å": 4.3, "gap_eV": {"r²SCAN+rVV10": 5.64, "HSE06-D3(BJ)": 6.53}, "band_edges_from_the_vacuum_eV": {"r²SCAN+rVV10": {"highest_filled": -7.07, "lowest_empty": -1.43}, "HSE06-D3(BJ)": {"highest_filled": -7.71, "lowest_empty": -1.18}}, "dipole_e_Å": -0.1}, "binding": {"value": {"quantity": "adsorption energy of the whole precursor, which is negative where it binds", "eV": {"r²SCAN+rVV10": -0.51, "HSE06-D3(BJ)": -0.7, "optB88-vdW": -0.68, "rev-vdW-DF2": -0.48, "ωB97M-V": -0.6}, "agreement": "The slab's 5 methods with dispersion agree on the sign, and span 0.22 eV, or 43% of r²SCAN+rVV10's value."}, "held_by": "no bond or hydrogen bond, going by distances", "shortest_distances_Å": {"its I to the face's Si": 4.01}, "height_of_its_Si_above_the_undisturbed_layer's_highest_heavy_atom_Å": 0.3, "bader_charge_of_the_bound_molecule_e": 0.04}, "reactions": [{"sort": "exchange of its I with the face's O–H", "equation": "O–H* + SiH₂I₂ → O–SiH₂I* + HI"}, {"sort": "exchange of its H with the face's O–H", "equation": "O–H* + SiH₂I₂ → O–SiHI₂* + H₂", "outcome": "DFT converged a saddle. On the way in between the inhibitors, the potential found no hump that lay above both its own top of the reaction and a level 1.1 eV under the gas.", "doubts": ["Some of these results are doubtful; see the notes after them."], "values": [{"quantity": "energy of the saddle, from the layer and the gas apart", "eV": {"r²SCAN+rVV10": 1.31, "HSE06-D3(BJ)": 1.22, "optB88-vdW": 1.24, "rev-vdW-DF2": 1.4, "ωB97M-V": 1.27}, "agreement": "The slab's 5 methods with dispersion agree on the sign, and span 0.18 eV, or 14% of r²SCAN+rVV10's value."}, {"quantity": "barrier, from the bound precursor to the saddle", "eV": {"r²SCAN+rVV10": 1.83, "HSE06-D3(BJ)": 1.92, "optB88-vdW": 1.91, "rev-vdW-DF2": 1.88, "ωB97M-V": 1.87}, "agreement": "The slab's 5 methods with dispersion span 0.09 eV, or 5% of r²SCAN+rVV10's value."}, {"quantity": "that top less the same reaction's on the clean face, each from its own reactants apart, in its own cell and at its own best site, which needn't be the same one", "eV": {"r²SCAN+rVV10": 0.7, "HSE06-D3(BJ)": 0.7, "optB88-vdW": 0.7, "rev-vdW-DF2": 0.7, "ωB97M-V": 0.44}, "agreement": "The slab's 5 methods with dispersion agree on the sign, and span 0.26 eV, or 37% of r²SCAN+rVV10's value."}, {"quantity": "reaction energy with all the products on the surface, from the layer and the gas apart", "eV": {"r²SCAN+rVV10": -0.78, "HSE06-D3(BJ)": -0.82, "optB88-vdW": -0.92, "rev-vdW-DF2": -0.67, "ωB97M-V": -0.89}, "agreement": "The slab's 5 methods with dispersion agree on the sign, and span 0.25 eV, or 32% of r²SCAN+rVV10's value."}, {"quantity": "reaction energy with its last product in the gas, from the layer and the gas apart", "eV": {"r²SCAN+rVV10": -0.72, "HSE06-D3(BJ)": -0.75, "optB88-vdW": -0.81, "rev-vdW-DF2": -0.6, "ωB97M-V": -0.78}, "agreement": "The slab's 5 methods with dispersion agree on the sign, and span 0.21 eV, or 29% of r²SCAN+rVV10's value."}], "states": [{"state": "the reaction's top", "energy_eV": 1.31, "lengths_Å": {"H95–H140": 1.66, "Si138–O97": 1.81, "O94–H95": 1.01, "Si138–H140": 1.52, "H98–O94": 0.98, "O97–H98": 3.04}, "height_of_its_Si_above_the_undisturbed_layer's_highest_heavy_atom_Å": -0.6, "bonded_neighbours_Å": {"O94": "H98 0.98, H95 1.01, Si72 1.76", "H95": "O94 1.01", "O97": "Si79 1.59, Si138 1.81", "H98": "O94 0.98", "Si138": "H139 1.48, H140 1.52, O97 1.81, I142 2.51, I141 2.65", "H140": "Si138 1.52"}, "bader_charges_e": {"O94": -1.38, "H95": 0.67, "O97": -1.68, "H98": 0.67, "Si138": 2.6, "H140": -0.69}, "gap_eV": {"r²SCAN+rVV10": 2.92, "HSE06-D3(BJ)": 3.56}, "dipole_e_Å": -1.41}, {"state": "the products on the surface", "energy_eV": -0.78, "lengths_Å": {"H95–H140": 0.74, "Si138–O97": 1.64, "O94–H95": 4.33, "Si138–H140": 3.5, "H98–O94": 0.96, "O97–H98": 3.39}, "height_of_its_Si_above_the_undisturbed_layer's_highest_heavy_atom_Å": -0.5, "bonded_neighbours_Å": {"O94": "H98 0.96, Si72 1.62", "H95": "H140 0.74", "O97": "Si79 1.63, Si138 1.64", "H98": "O94 0.96", "Si138": "H139 1.47, O97 1.64, I141 2.43, I142 2.44", "H140": "H95 0.74"}, "bader_charges_e": {"O94": -1.45, "H95": -0.02, "O97": -1.68, "H98": 0.62, "Si138": 2.69, "H140": 0.02}, "gap_eV": {"r²SCAN+rVV10": 4.9, "HSE06-D3(BJ)": 5.55}, "dipole_e_Å": -0.22}, {"state": "the surface without what leaves", "energy_eV": -0.72, "lengths_Å": {"Si138–O97": 1.63, "H98–O94": 0.96, "O97–H98": 3.69}, "height_of_its_Si_above_the_undisturbed_layer's_highest_heavy_atom_Å": -0.5, "bonded_neighbours_Å": {"O94": "H98 0.96, Si72 1.62", "O97": "Si79 1.63, Si138 1.63", "H98": "O94 0.96", "Si138": "H139 1.47, O97 1.63, I141 2.43, I142 2.44"}, "bader_charges_e": {"O94": -1.45, "O97": -1.68, "H98": 0.61, "Si138": 2.7}, "gap_eV": {"r²SCAN+rVV10": 4.89, "HSE06-D3(BJ)": 5.53}, "dipole_e_Å": -0.25}], "notes_on_the_results": {"doubts": ["Its saddle wasn't followed down to the reactants and the products."]}}, {"sort": "an attack across the Si–O bond that anchors the inhibitor", "equation": "O–[C₃H₉Si]* + SiH₂I₂ → O–SiH₂I* + [C₃H₉Si]I", "outcome": "DFT converged a saddle, which in the learned potential leads from the whole precursor to the products. On the way in between the inhibitors, the potential found no hump that lay above both its own top of the reaction and a level 1.1 eV under the gas.", "values": [{"quantity": "energy of the saddle, from the layer and the gas apart", "eV": {"r²SCAN+rVV10": 1.84, "HSE06-D3(BJ)": 1.72, "optB88-vdW": 1.63, "rev-vdW-DF2": 1.81, "ωB97M-V": 1.74}, "agreement": "The slab's 5 methods with dispersion agree on the sign, and span 0.21 eV, or 11% of r²SCAN+rVV10's value."}, {"quantity": "barrier, from the bound precursor to the saddle", "eV": {"r²SCAN+rVV10": 2.35, "HSE06-D3(BJ)": 2.42, "optB88-vdW": 2.31, "rev-vdW-DF2": 2.29, "ωB97M-V": 2.34}, "agreement": "The slab's 5 methods with dispersion span 0.13 eV, or 6% of r²SCAN+rVV10's value."}, {"quantity": "reaction energy with all the products on the surface, from the layer and the gas apart", "eV": {"r²SCAN+rVV10": -0.19, "HSE06-D3(BJ)": -0.34, "optB88-vdW": -0.27, "rev-vdW-DF2": -0.06, "ωB97M-V": -0.34}, "agreement": "The slab's 5 methods with dispersion agree on the sign, and span 0.28 eV, or 147% of r²SCAN+rVV10's value."}, {"quantity": "reaction energy with its last product in the gas, from the layer and the gas apart", "eV": {"r²SCAN+rVV10": 0.05, "HSE06-D3(BJ)": 0.02, "optB88-vdW": 0.14, "rev-vdW-DF2": 0.14, "ωB97M-V": 0.02}, "agreement": "The slab's 5 methods with dispersion agree on the sign, and span 0.12 eV, about a value near zero."}], "states": [{"state": "the reaction's top", "energy_eV": 1.84, "lengths_Å": {"Si112–I141": 3.12, "Si138–O96": 1.8, "Si112–O96": 2.21, "Si138–I141": 2.79}, "height_of_its_Si_above_the_undisturbed_layer's_highest_heavy_atom_Å": -0.6, "bonded_neighbours_Å": {"O96": "Si74 1.67, Si138 1.80, Si112 2.21", "Si112": "C113 1.85, C121 1.86, C117 1.87, O96 2.21, I141 3.12", "Si138": "H139 1.47, H140 1.48, O96 1.80, I142 2.54, I141 2.79", "I141": "Si138 2.79, Si112 3.12"}, "bader_charges_e": {"O96": -1.67, "Si112": 2.8, "Si138": 2.59, "I141": -0.5}, "gap_eV": {"r²SCAN+rVV10": 3.38, "HSE06-D3(BJ)": 4.04}, "dipole_e_Å": -0.67}, {"state": "the products on the surface", "energy_eV": -0.19, "lengths_Å": {"Si112–I141": 2.51, "Si138–O96": 1.64, "Si112–O96": 4.1, "Si138–I141": 4.07}, "height_of_its_Si_above_the_undisturbed_layer's_highest_heavy_atom_Å": -0.9, "bonded_neighbours_Å": {"O96": "Si74 1.62, Si138 1.64", "Si112": "C121 1.86, C117 1.86, C113 1.86, I141 2.51", "Si138": "H140 1.47, H139 1.47, O96 1.64, I142 2.44", "I141": "Si112 2.51"}, "bader_charges_e": {"O96": -1.68, "Si112": 2.79, "Si138": 2.85, "I141": -0.64}, "gap_eV": {"r²SCAN+rVV10": 4.44, "HSE06-D3(BJ)": 5.12}, "dipole_e_Å": -0.48}, {"state": "the surface without what leaves", "energy_eV": 0.05, "lengths_Å": {"Si138–O96": 1.64}, "height_of_its_Si_above_the_undisturbed_layer's_highest_heavy_atom_Å": -1.4, "bonded_neighbours_Å": {"O96": "Si74 1.61, Si138 1.64", "Si138": "H139 1.47, H140 1.48, O96 1.64, I142 2.46"}, "bader_charges_e": {"O96": -1.68, "Si138": 2.84}, "gap_eV": {"r²SCAN+rVV10": 4.91, "HSE06-D3(BJ)": 5.6}, "dipole_e_Å": -0.2}]}], "rates": {"celsius": [250, 400, 550], "gas_pressure_Pa": 10, "log10_collisions_with_a_site_per_second": [4.1, 4.1, 4.0], "the_whole_molecule": {"vibrations": "estimated", "entropy_of_adsorption_J_per_mol_K_at_400_C_and_1_bar": -172, "desorption": {"log10_rate_constant_per_second": {"r²SCAN+rVV10": ["at once", "at once", "at once"], "rev-vdW-DF2": ["at once", "at once", "at once"], "optB88-vdW": [11.7, 12.9, "at once"], "HSE06-D3(BJ)": [11.5, 12.7, "at once"], "ωB97M-V": [12.5, "at once", "at once"]}}, "log10_share_of_sites_taken_if_it_did_not_react": {"r²SCAN+rVV10": [-9.2, -10.0, -10.6], "rev-vdW-DF2": [-9.5, -10.3, -10.8], "optB88-vdW": [-7.6, -8.8, -9.5], "HSE06-D3(BJ)": [-7.4, -8.6, -9.4], "ωB97M-V": [-8.3, -9.4, -10.0], "spread": [2.1, 1.7, 1.4]}}, "reactions": [{"equation": "O–H* + SiH₂I₂ → O–SiH₂I* + HI"}, {"equation": "O–H* + SiH₂I₂ → O–SiHI₂* + H₂", "vibrations": "from the clean face and estimated", "over_its_transition_state_from_the_bound_molecule": {"log10_prefactor_per_second_at_400_C": 12.0, "log10_rate_constant_per_second": {"r²SCAN+rVV10": [-4.6, -0.9, 1.5], "rev-vdW-DF2": [-5.1, -1.3, 1.1], "optB88-vdW": [-5.4, -1.5, 0.9], "HSE06-D3(BJ)": [-5.4, -1.5, 0.9], "ωB97M-V": [-5.0, -1.2, 1.2], "spread": [0.8, 0.6, 0.6]}}, "log10_rate_per_site_per_second_if_it_were_the_only_reaction": {"r²SCAN+rVV10": [-13.8, -10.9, -9.1], "rev-vdW-DF2": [-14.6, -11.6, -9.6], "optB88-vdW": [-13.0, -10.3, -8.6], "HSE06-D3(BJ)": [-12.8, -10.2, -8.5], "ωB97M-V": [-13.3, -10.6, -8.8], "spread": [1.8, 1.4, 1.1]}}, {"equation": "O–[C₃H₉Si]* + SiH₂I₂ → O–SiH₂I* + [C₃H₉Si]I, where the inhibitor's group is in square brackets", "vibrations": "estimated", "over_its_transition_state_from_the_bound_molecule": {"log10_prefactor_per_second_at_400_C": 12.0, "log10_rate_constant_per_second": {"r²SCAN+rVV10": [-10.2, -5.2, -2.1], "rev-vdW-DF2": [-9.6, -4.8, -1.7], "optB88-vdW": [-9.7, -4.9, -1.8], "HSE06-D3(BJ)": [-10.9, -5.7, -2.5], "ωB97M-V": [-10.1, -5.1, -2.0], "spread": [1.3, 0.9, 0.8]}}, "log10_rate_per_site_per_second_if_it_were_the_only_reaction": {"r²SCAN+rVV10": [-19.3, -15.2, -12.6], "rev-vdW-DF2": [-19.1, -15.0, -12.5], "optB88-vdW": [-17.3, -13.7, -11.3], "HSE06-D3(BJ)": [-18.2, -14.4, -11.9], "ωB97M-V": [-18.4, -14.5, -12.0], "spread": [2.0, 1.5, 1.3]}}]}}, "run_times": ["annealing of the layer with the learned potential PET-MAD and D3(BJ), 2 runs (137 to 149 atoms): 374 to 556 s each on 16 vCPUs (AMD EPYC).", "search for the precursor's poses on the layer with the learned potential PET-MAD and D3(BJ), 2 runs (142 to 154 atoms): 639 to 1,080 s each on 16 vCPUs (AMD EPYC, Intel Xeon).", "search for the precursor's reaction in the layer with the learned potential PET-MAD and D3(BJ), 6 runs (142 to 154 atoms): 2,080 to 3,340 s each on 16 vCPUs (AMD EPYC, Intel Xeon).", "r²SCAN+rVV10 relaxation of a molecule in the DFT code, with the learned potential PET-MAD choosing the steps, 5 runs (2 to 14 atoms): 13 to 57 s each on 8 vCPUs (AMD EPYC, Intel Xeon).", "r²SCAN+rVV10 single point of a molecule in the DFT code, with a search for lower electronic states, 5 runs (2 to 14 atoms): 18 to 90 s each on 8 vCPUs (AMD EPYC, Intel Xeon).", "r²SCAN+rVV10 relaxation, with the learned potential PET-MAD choosing the steps, 27 runs (128 to 154 atoms): 31 to 194 s each on 16 vCPUs (AMD EPYC, Intel Xeon).", "anneals by molecular dynamics, and relaxations with a learned potential, and not DFT, 8 runs (142 to 154 atoms): 122 to 193 s each on one shared H100.", "r²SCAN+rVV10 single point, with a search for lower electronic states, 23 runs (128 to 154 atoms): 57 to 269 s each on 16 vCPUs (AMD EPYC, Intel Xeon).", "r²SCAN+rVV10 search for a saddle in the DFT code, with the learned potential PET-MAD choosing the steps, 10 runs (142 to 154 atoms): 70 to 636 s each on 16 vCPUs (AMD EPYC, Intel Xeon).", "rev-vdW-DF2 single point, with a search for lower electronic states, 3 runs (137 to 154 atoms): 42 to 87 s each on 16 vCPUs (AMD EPYC, Intel Xeon).", "optB88-vdW single point, with a search for lower electronic states, 3 runs (137 to 154 atoms): 66 to 119 s each on 16 vCPUs (AMD EPYC, Intel Xeon).", "HSE06-D3(BJ) single point, with a search for lower electronic states, 2 runs (149 to 154 atoms): 330 to 470 s each on 16 vCPUs (Intel Xeon).", "ωB97M-V single point, with a search for lower electronic states, 2 runs (149 to 154 atoms): 1,730 to 1,911 s each on 16 vCPUs (Intel Xeon).", "rev-vdW-DF2 single point of a molecule in the DFT code, with a search for lower electronic states, 5 runs (2 to 14 atoms): 10 to 42 s each on 8 vCPUs (AMD EPYC, Intel Xeon).", "optB88-vdW single point of a molecule in the DFT code, with a search for lower electronic states, 5 runs (2 to 14 atoms): 10 to 46 s each on 8 vCPUs (AMD EPYC, Intel Xeon).", "HSE06-D3(BJ) single point of a molecule in the DFT code, with a search for lower electronic states, 5 runs (2 to 14 atoms): 9 to 60 s each on 8 vCPUs (AMD EPYC, Intel Xeon).", "ωB97M-V single point of a molecule in the DFT code, with a search for lower electronic states, 5 runs (2 to 14 atoms): 25 to 204 s each on 8 vCPUs (AMD EPYC, Intel Xeon).", "rev-vdW-DF2 single points on 10 structures in the DFT code, with a search for lower electronic states, 2 runs (142 to 154 atoms): 732 to 785 s each on 16 vCPUs (Intel Xeon).", "optB88-vdW single points on 10 structures in the DFT code, with a search for lower electronic states, 2 runs (142 to 154 atoms): 1,498 to 1,752 s each on 16 vCPUs (Intel Xeon).", "HSE06-D3(BJ) single points on 10 structures in the DFT code, with a search for lower electronic states, 2 runs (142 to 154 atoms): 2,516 to 3,239 s each on 16 vCPUs (Intel Xeon).", "ωB97M-V single points on 10 structures in the DFT code, with a search for lower electronic states, 2 runs (142 to 154 atoms): 14,897 to 17,021 s each on 16 vCPUs (Intel Xeon).", "HSE06-D3(BJ) single point, with a search for lower electronic states (137 atoms): 16 s on one H200.", "ωB97M-V single point, with a search for lower electronic states (137 atoms): 24 s on one H200."]}